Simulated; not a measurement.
{"formula": "MgHgSe2", "space_group": "I-42d", "property": "orbital make-up of the electronic states", "method": {"name": "r²SCAN+rVV10, with Löwdin's projections of the states", "program": "our DFT code", "known_error": "In our tests on 61 crystals, our DFT code and VASP agreed within 0.05 eV on a centre and 1 point on a share nine times in ten, but another choice of orbitals often changes a share by 10 to 60% of itself, and typically moves a centre by 0.1 eV, or by 0.3 for an early metal's d and 0.7 for a metal's p."}, "notes": ["Our DFT code projects the states on free atoms' orbitals, made orthogonal by Löwdin's method, and our own script averages over energy, so counts and shares are approximate.", "A shell's centre is the mean energy of the middle 80% of its filled states, over all its element's atoms, and its marks are the means around their 10% and 90% points. Its count includes its share of the bonds, so a formally empty shell has one too.", "Energies are from the valence-band top, and states are counted down to −17 eV. A shell may have gaps between its marks, so its centre is a mean and needn't be a level. Weight in a distant band can pull a mark far out, and the centre too.", "The shares of the highest filled and the lowest empty state are means over any states that are degenerate with them. Those within 0.3 eV can differ, since a flatter band nearby can outweigh that state.", "These states are calculated without spin–orbit coupling, which would split Hg 5d and Se 4p.", "The remaining notes are on the crystal's structure and ground state.", "The gap in r²SCAN+rVV10 is typically 20 to 30% too narrow, by our tests."], "caution": "Some of these results are doubtful; see the notes after them.", "values": {"filled_shells": {"Hg 5d": {"electrons_per_atom": 10.0, "centre_eV": -6.08, "lower_mark_eV": -6.4, "upper_mark_eV": -4.9}, "Se 4p": {"electrons_per_atom": 5.2, "centre_eV": -1.9, "lower_mark_eV": -4.7, "upper_mark_eV": -0.5}}, "shares_within_0.3_eV_of_the_valence_band_top_percent": {"Se 4p": 89, "Hg 5d": 8, "the rest": 3}, "shares_within_0.3_eV_of_the_conduction_band_bottom_percent": {"Se 4p": 20, "the rest": 79}, "shares_of_the_highest_filled_state_percent": {"Se 4p": 90, "Hg 5d": 8, "the rest": 2}, "shares_of_the_lowest_empty_state_percent": {"Se 4p": 11, "the rest": 89}}, "structure": {"cell": {"a": 6.01, "c": 12.147}, "sites": [["Mg", "4a", 0, 0, 0], ["Hg", "4b", 0, 0, 0.5], ["Se", "8d", 0.2347, 0.25, 0.125]], "relaxed_in": "r²SCAN+rVV10", "starting_structure": "a calculated one from the Alexandria database"}, "ground_state": {"method": "r²SCAN+rVV10", "program": "our DFT code", "energy_above_hull_meV_per_atom": 36, "magnetic_order": "none"}, "notes_on_the_results": {"notes": ["The rest of the states lies in shells that aren't named, such as most elements' outer s, or in no orbital, as between the atoms. At the conduction-band bottom it is so large that the named shells are a poor description. Most metals' empty p shells aren't projected on, so their neighbours' counts and shares take in part of that weight."]}, "run_times": {"this_property": ["Our DFT code, r²SCAN+rVV10 single point with density of states (8 atoms, 5×5×5 k-mesh, 11×11×11 k-mesh for the density of states): 20 s on 16 vCPUs (AMD EPYC)."]}}